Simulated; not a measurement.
{"material": "amorphous As₁₄Ge₁₁Se₄₈Te₂₇", "family": "selector and phase-change alloys", "design": {"base": "Se", "second": "Ge", "second_percent": 11, "third": "As", "third_percent": 14, "fourth": "Te", "fourth_percent": 27}, "nominal_atomic_percent": {"As": 14.0, "Ge": 11.0, "Se": 48.0, "Te": 27.0}, "method": "One cell of this glass, which learned potentials quenched from the melt and DFT then relaxed. One cell's values scatter about the glass's. The melts were cooled under a load, which was chosen to bring six trial glasses near their measured densities. So fast a quench leaves more disorder than a real glass has, and the composition may really crystallise or unmix. The cells were relaxed in r²SCAN+rVV10 at one k-point, without spin, first by VASP and then more tightly by our DFT code, which moved this cell's atoms by up to 0.51 Å. The density, the neighbours, the spectrum and HSE06's levels are our DFT code's, of the cells as it left them. The moduli, the formation energy and any dielectric constant are VASP's, of the cells as VASP had left them. A cell counts as relaxed if no force is over 0.15 eV/Å. A learned potential proposes how the ions follow a strain or a field, and directions in which it slides are pinned. That can leave one cell's modulus a fifth too high. The moduli are Voigt's averages, an upper bound. Neighbours are counted within 0.4 Å of the sum of their covalent radii but not across four-membered rings, and their means are over the atoms. The mean bond length averages each kind of bond's median. The formation energy is from the elements' crystals and molecules, whose runs had their own cutoff and k-meshes, with no correction. The electrons' responses are plain r²SCAN's. The spectrum is our DFT code's, of independent electrons on a 2×2×2 mesh, with the empty bands raised by HSE06's shift. Tauc's line is fitted where α is 100,000 to 400,000 per cm. The index is at 1550 nm, from that spectrum alone. The index leaves out the defects' absorption, below the Tauc gap or under 0.25 eV in r²SCAN. From that cut up to the foot of the range of Tauc's fit, or to 0.2 eV above the cut if that is higher, ε₂ is capped by a curve of Tauc's form, (1 − cut/E)², which is scaled to meet the spectrum there, so that ε₂ falls to zero with no step. That shape is a choice. The cut, and the share of ε₂ that the cap keeps, are the whole glass's. A nearly gapless cell's index can be a fifth from the others'. In plain r²SCAN this cell's gap is 0.49 eV at Γ, but 0.11 eV on the spectrum's mesh, so a gap at Γ overstates its band gap.", "check_against_measurements": {"summary": "Against measurements on chalcogenide films and glasses, this method's mean error, and its root-mean-square error in a change, were: density 3% low and 4% (32 cases, and 1 with no value); Young's modulus 14% low and 20% (32 cases); index 7% high and 11% (18 cases); dielectric constant κ 4% high and 24% (8 cases, and 2 with no value); Tauc gap 22% low and 29% (27 cases). Over amorphous materials of all sorts, they were 1% high and 2% for 50 bond lengths, and 1% high and 13% for 53 coordination numbers. Between like materials the Tauc gap did no better than predicting no change. There were too few cases to judge dielectric constant κ. No formation energy or thermal conductivity was compared. The check didn't have the cap on the spectrum, or our DFT code's relaxation, spectra and levels, so the errors with those are untested.", "properties": {"density": {"bar": "met", "least_change_taken_as_resolved": "10%"}, "Young's modulus": {"bar": "missed, with an error in a change of 20%, against a bar of 13% and 44% for predicting no change", "least_change_taken_as_resolved": "22%"}, "refractive index": {"bar": "missed, with an error in a change of 11%, against a bar of 3.5% and 22% for predicting no change", "least_change_taken_as_resolved": "13%"}, "mean bond length": {"bar": "missed, with an error in a change of 2.7% among films, against a bar of 2% and 22% for predicting no change", "least_change_taken_as_resolved": "4%"}, "mean coordination number": {"bar": "missed, with an error in a change of 13% (15% among films), against a bar of 10% and 69% for predicting no change", "least_change_taken_as_resolved": "17%"}}, "failed": {"Tauc gap, between like materials": "an error in a change of 29%, against a bar of 9% and 24% for predicting no change"}}, "atoms_in_the_cell": {"As": 14, "Ge": 11, "Se": 48, "Te": 27}, "density_g_per_cm3": 4.614, "youngs_modulus_gpa": null, "mean_coordination": 2.38, "mean_bond_length_angstrom": 2.489, "formation_energy_ev_per_atom": -0.038, "refractive_index": 2.956, "tauc_gap_ev": 1.207, "bulk_modulus_gpa": null, "shear_modulus_gpa": null, "hse06_gap_between_levels_at_gamma_ev": 0.747, "failures": ["It gave no response to a field. As VASP had left it, its gap in r²SCAN is under 0.25 eV on the spectrum's finer mesh, which is too narrow for a finite field, and its response is left out."], "structure_from_the_learned_potential": {"cubic_cell_side_angstrom": 14.828, "positions_angstrom": {"As": [[9.46, 4.896, 9.839], [8.191, 1.611, 9.37], [6.453, 2.574, 12.51], [3.269, 6.426, 4.043], [13.235, 9.379, 0.234], [6.621, 9.334, 13.2], [6.083, 11.128, 10.391], [2.624, 12.708, 10.167], [2.392, 2.322, 10.045], [5.186, 3.064, 0.812], [0.129, 8.39, 10.235], [1.649, 9.719, 5.104], [0.48, 9.572, 13.673], [11.024, 12.334, 0.241]], "Ge": [[2.82, 13.267, 4.189], [4.022, 11.472, 2.085], [12.486, 10.484, 11.562], [4.936, 0.076, 10.759], [0.743, 5.31, 2.007], [12.432, 0.242, 5.187], [8.835, 0.639, 6.422], [14.16, 2.627, 14.611], [12.73, 0.316, 2.132], [1.819, 5.321, 9.525], [3.679, 7.649, 7.455]], "Se": [[14.606, 1.071, 12.853], [5.081, 5.551, 0.509], [2.359, 4.284, 3.474], [11.511, 1.727, 3.602], [12.67, 9.006, 9.718], [7.401, 2.538, 0.002], [9.815, 12.298, 2.375], [11.847, 3.223, 0.231], [9.947, 10.403, 7.535], [4.999, 9.609, 7.533], [1.702, 11.881, 2.577], [2.164, 4.194, 11.554], [4.661, 9.297, 1.478], [8.767, 2.818, 7.314], [0.024, 1.2, 1.539], [1.451, 8.179, 6.979], [3.718, 10.623, 10.817], [0.084, 7.52, 12.493], [11.299, 10.215, 4.317], [4.571, 5.897, 6.089], [11.128, 12.311, 10.878], [6.892, 0.028, 12.027], [7.872, 0.45, 4.271], [3.03, 14.217, 12.013], [13.254, 11.698, 0.871], [6.46, 8.779, 10.846], [1.549, 7.478, 1.562], [0.827, 4.447, 14.604], [11.448, 14.691, 0.17], [3.264, 0.609, 3.274], [10.289, 4.553, 4.645], [14.22, 1.221, 6.421], [2.114, 3.576, 7.979], [4.417, 13.603, 8.819], [13.222, 13.396, 3.67], [14.45, 6.192, 9.319], [14.659, 11.272, 12.092], [7.08, 11.618, 12.574], [10.37, 0.848, 10.053], [7.612, 14.408, 8.182], [10.812, 14.163, 6.676], [3.541, 6.929, 9.71], [10.077, 6.651, 11.389], [4.863, 12.041, 4.218], [4.873, 2.313, 9.974], [4.264, 2.499, 13.483], [11.506, 9.3, 13.405], [4.626, 12.976, 0.326]], "Te": [[12.735, 8.777, 5.875], [5.645, 6.002, 2.946], [12.454, 4.073, 11.226], [8.026, 11.372, 6.139], [8.155, 8.506, 2.434], [8.943, 6.429, 5.884], [10.673, 6.379, 7.974], [6.921, 5.439, 9.451], [14.003, 1.938, 10.502], [10.874, 8.469, 2.499], [14.171, 5.296, 5.716], [5.309, 0.05, 1.866], [1.696, 13.423, 6.475], [14.655, 11.276, 6.188], [7.707, 11.172, 1.584], [13.186, 5.146, 3.107], [6.642, 9.084, 5.559], [8.979, 5.766, 13.509], [8.904, 4.171, 2.558], [14.701, 8.32, 3.691], [6.309, 5.644, 12.147], [11.712, 5.768, 0.045], [6.864, 2.805, 3.887], [12.814, 3.309, 7.02], [10.565, 2.228, 12.177], [9.345, 10.676, 10.02], [4.033, 9.708, 13.751]]}}, "structure_relaxed_by_dft": {"cubic_cell_side_angstrom": 14.842, "positions_angstrom": {"As": [[9.21, 4.834, 9.986], [8.232, 1.423, 9.578], [6.539, 2.459, 12.489], [3.536, 6.524, 3.96], [13.378, 10.289, 0.128], [6.69, 9.51, 13.02], [5.728, 10.925, 9.986], [2.579, 12.779, 9.787], [2.429, 2.411, 10.302], [5.476, 3.026, 0.83], [0.174, 8.513, 10.258], [1.426, 9.797, 5.008], [0.613, 10.131, 13.512], [11.001, 12.958, 14.825]], "Ge": [[2.978, 13.192, 3.985], [4.106, 11.375, 1.838], [12.528, 10.682, 11.387], [4.909, 14.777, 10.912], [0.624, 5.494, 2.135], [12.712, 14.836, 5.419], [9.152, 0.206, 6.716], [14.001, 2.988, 14.769], [12.625, 0.518, 2.367], [1.902, 5.433, 9.621], [3.473, 7.719, 7.299]], "Se": [[14.285, 1.455, 12.984], [5.408, 5.493, 0.641], [2.427, 4.5, 3.347], [11.672, 1.72, 4.192], [12.667, 8.898, 9.837], [7.66, 2.614, 14.754], [10.332, 11.95, 2.085], [11.768, 3.9, 0.396], [9.679, 9.556, 8.084], [4.695, 9.734, 7.043], [1.796, 11.882, 2.326], [2.337, 4.396, 11.679], [4.714, 9.116, 1.417], [9.004, 2.424, 7.475], [14.669, 1.474, 1.631], [1.231, 7.964, 6.611], [3.334, 10.556, 10.322], [0.243, 7.913, 12.616], [10.744, 9.606, 4.478], [4.419, 5.88, 6.128], [11.118, 12.349, 10.517], [6.823, 14.767, 12.242], [8.217, 14.728, 4.543], [2.881, 14.042, 11.872], [13.391, 12.708, 0.104], [6.45, 8.709, 10.764], [1.057, 7.808, 1.717], [0.78, 4.693, 14.733], [10.977, 0.427, 0.671], [3.482, 0.496, 3.005], [10.117, 4.429, 5.01], [14.492, 0.972, 6.706], [2.22, 3.603, 8.184], [4.668, 13.596, 8.849], [13.333, 13.429, 3.564], [14.542, 6.266, 9.464], [14.742, 11.518, 11.704], [6.372, 11.813, 12.142], [10.301, 0.893, 10.709], [7.986, 14.067, 8.577], [11.19, 13.824, 6.957], [3.52, 7.156, 9.594], [9.731, 6.782, 11.345], [4.972, 11.881, 3.978], [4.882, 2.216, 10.144], [4.389, 2.476, 13.6], [11.637, 9.781, 13.433], [4.783, 12.884, 0.117]], "Te": [[12.502, 8.943, 6.053], [5.925, 5.759, 3.112], [12.241, 4.467, 11.336], [8.333, 10.878, 6.341], [8.305, 8.342, 1.892], [8.928, 6.375, 6.305], [10.876, 5.808, 8.189], [6.962, 5.621, 8.92], [13.959, 2.448, 10.589], [10.922, 7.593, 2.3], [14.231, 5.057, 5.97], [5.594, 14.675, 1.754], [1.945, 13.278, 6.33], [14.557, 11.387, 6.193], [8.127, 11.086, 1.194], [13.217, 5.071, 3.402], [6.601, 8.973, 5.448], [8.033, 6.416, 13.232], [8.914, 3.729, 2.89], [14.322, 8.891, 3.487], [5.998, 5.373, 11.613], [11.886, 6.403, 14.687], [7.023, 2.082, 4.087], [12.969, 2.974, 7.303], [10.469, 2.614, 12.537], [9.168, 10.681, 10.32], [4.25, 8.863, 13.773]]}}, "structure_as_vasp_had_left_it": {"cubic_cell_side_angstrom": 14.85, "positions_angstrom": {"As": [[9.322, 4.824, 9.987], [8.237, 1.493, 9.581], [6.507, 2.536, 12.504], [3.504, 6.482, 3.968], [13.134, 10.115, 0.177], [6.643, 9.606, 12.976], [5.841, 10.955, 9.92], [2.624, 12.75, 9.879], [2.434, 2.427, 10.339], [5.418, 3.081, 0.82], [0.189, 8.482, 10.346], [1.496, 9.803, 5.001], [0.451, 9.934, 13.704], [10.856, 12.913, 0.07]], "Ge": [[2.99, 13.217, 4.014], [4.096, 11.396, 1.846], [12.543, 10.667, 11.412], [4.941, 14.814, 10.945], [0.632, 5.438, 2.132], [12.659, 14.834, 5.429], [9.084, 0.28, 6.693], [14.007, 2.917, 14.793], [12.618, 0.473, 2.377], [1.935, 5.446, 9.603], [3.581, 7.695, 7.264]], "Se": [[14.315, 1.386, 13.006], [5.366, 5.557, 0.58], [2.438, 4.436, 3.343], [11.658, 1.716, 4.172], [12.727, 8.926, 9.814], [7.609, 2.641, 14.798], [9.95, 12.144, 2.189], [11.759, 3.792, 0.433], [9.728, 9.559, 7.949], [4.859, 9.677, 7.037], [1.791, 11.915, 2.359], [2.368, 4.437, 11.683], [4.594, 9.146, 1.272], [8.984, 2.499, 7.469], [14.68, 1.397, 1.645], [1.329, 7.955, 6.595], [3.474, 10.537, 10.372], [0.108, 7.772, 12.674], [10.993, 9.801, 4.392], [4.479, 5.826, 6.094], [11.214, 12.368, 10.468], [6.868, 0.008, 12.262], [8.124, 14.846, 4.524], [2.94, 14.037, 11.939], [13.226, 12.533, 0.222], [6.55, 8.742, 10.728], [1.118, 7.745, 1.709], [0.764, 4.635, 14.737], [10.997, 0.392, 0.641], [3.48, 0.517, 3.033], [10.163, 4.431, 4.99], [14.446, 0.941, 6.722], [2.213, 3.578, 8.199], [4.684, 13.599, 8.898], [13.257, 13.386, 3.597], [14.577, 6.271, 9.447], [14.763, 11.422, 11.902], [6.577, 11.878, 12.059], [10.318, 0.901, 10.658], [7.932, 14.153, 8.569], [11.091, 13.852, 6.943], [3.589, 7.14, 9.567], [9.792, 6.775, 11.373], [4.982, 11.897, 3.983], [4.894, 2.235, 10.152], [4.35, 2.485, 13.598], [11.486, 9.717, 13.36], [4.758, 12.919, 0.121]], "Te": [[12.575, 8.926, 6.053], [5.893, 5.804, 3.056], [12.29, 4.431, 11.381], [8.406, 10.92, 6.206], [8.279, 8.323, 2.044], [9.032, 6.427, 6.259], [10.936, 5.86, 8.174], [7.004, 5.592, 9.016], [14.003, 2.409, 10.624], [10.947, 7.675, 2.382], [14.273, 5.027, 5.963], [5.579, 14.718, 1.752], [1.963, 13.282, 6.365], [14.617, 11.354, 6.22], [7.939, 11.0, 1.18], [13.228, 5.059, 3.403], [6.701, 8.995, 5.277], [8.167, 6.331, 13.284], [8.926, 3.793, 2.867], [14.402, 8.848, 3.483], [5.999, 5.491, 11.663], [11.809, 6.316, 14.784], [6.973, 2.224, 4.077], [12.963, 2.981, 7.307], [10.49, 2.57, 12.536], [9.252, 10.712, 10.187], [4.086, 9.324, 13.617]]}}, "electronic_dielectric_constant": null, "notes_on_the_results": {"why_null": "Values of youngs_modulus_gpa, bulk_modulus_gpa and shear_modulus_gpa that aren't known to be sound are left out."}, "run_times": ["melt and quench on a learned NEP in LAMMPS, and an anneal on PET-MAD-S 1.6, 6 runs (100 atoms): 974 to 1,105 s each on 4 vCPUs (AMD EPYC).", "r²SCAN+rVV10 relaxation in our DFT code, 6 runs (100 atoms): 102 to 392 s each on 8 vCPUs (AMD EPYC).", "r²SCAN optical spectrum and HSE06 levels in our DFT code, 6 runs (100 atoms): 128 to 212 s each on 16 vCPUs (AMD EPYC, Intel Xeon)."]}